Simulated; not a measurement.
{"formula": "Ba3Fe10SnO20", "space_group": "C2/m", "property": "relaxed structure and formation energy", "method": {"name": "r²SCAN+U (U = 2.5 eV on Fe)", "program": "dft", "known_error": "On oxides and halides with a U in our tests, it missed measured formation enthalpies by 0.03 eV per atom and volumes by 1% on average. Its competing phases and elements may have used any of our builds. Put on one zero, their energies agreed within 0.13 meV per atom in nine of ten, but about one magnetic run in fifty ended in another state."}, "notes": ["A learned potential took the relaxation's first steps, and DFT finished it. No distortion of lower symmetry was looked for, except any that an order of spins or orbitals brings, so the crystal may be unstable against one.", "The values with spin–orbit coupling rest on a further run, with no atom moved and the spins started along c. All the others leave it out.", "The hull is built from a list of measured and predicted phases of these elements, in the same method. Most of those were relaxed by a learned potential and then loosely by DFT, which in a few left the potential's cell as it was.", "The energies of the metals with a U, and of O₂, F₂ and Cl₂, each have a shift that is fitted to measured formation enthalpies.", "A label such as Ba1 counts that element's sites, in the structure's order.", "The formation energy is relative to bcc Ba, Fe's fitted energy, grey Sn and O₂'s fitted energy.", "Its gap is called direct or indirect in the zone of the magnetic cell, which is twice as large as the crystal's primitive cell and folds its bands.", "In our tests on oxides, the gap in r²SCAN with a U missed measured ones by 0.5 eV on average, and was about as often too wide as too narrow.", "r²SCAN+U can choose the wrong magnetic order, or give one to a crystal that really has none."], "structure": {"cell": {"a": 16.153, "b": 11.904, "c": 5.256, "beta": 107.84}, "sites": [["Ba", "2a", 0, 0, 0], ["Ba", "4i", 0.28, 0, 0.2674], ["Fe", "4h", 0, 0.3635, 0.5], ["Fe", "8j", 0.1386, 0.2834, 0.166], ["Fe", "8j", 0.1443, 0.1375, 0.6576], ["Sn", "2b", 0, 0.5, 0], ["O", "4i", 0.0988, 0, 0.5167], ["O", "4i", 0.4351, 0, 0.6055], ["O", "8j", 0.0741, 0.3782, 0.8863], ["O", "8j", 0.0833, 0.2548, 0.4279], ["O", "8j", 0.1416, 0.1426, 0.0104], ["O", "8j", 0.24, 0.3607, 0.3252]], "relaxed_in": "r²SCAN+U (U = 2.5 eV on Fe)", "before_relaxation": {"source": "a calculated one from the Materials Project", "space_group": "C2/m", "cell": {"a": 16.236, "b": 12.034, "c": 5.304, "beta": 107.94}, "sites": [["Ba", "2a", 0, 0, 0], ["Ba", "4i", 0.2785, 0, 0.2645], ["Fe", "4h", 0, 0.3706, 0.5], ["Fe", "8j", 0.136, 0.2835, 0.1606], ["Fe", "8j", 0.143, 0.1397, 0.6519], ["Sn", "2b", 0, 0.5, 0], ["O", "4i", 0.0994, 0, 0.5055], ["O", "4i", 0.4372, 0, 0.5982], ["O", "8j", 0.0727, 0.3784, 0.8783], ["O", "8j", 0.0796, 0.2582, 0.4269], ["O", "8j", 0.1408, 0.1414, 0.01], ["O", "8j", 0.239, 0.3619, 0.3254]]}}, "values": {"formation_energy_eV_per_atom": -2.013, "energy_above_hull_meV_per_atom": 15, "band_gap_eV": 2.77, "gap_is_direct": true, "least_direct_gap_eV": 2.77, "density_g_per_cm3": 4.86, "volume_Å3_per_atom": 14.15, "magnetic_order": "antiferromagnetic", "kind_of_order_is_decided_in_this_method": true, "net_moment_μB_per_formula_unit": 0.0, "formation_energy_with_spin_orbit_eV_per_atom": -2.012, "band_gap_with_spin_orbit_eV": 2.77, "dimensions_of_bonding": 3, "is_polar": false, "nearest_neighbours_Å": {"Fe–O": 1.84, "Sn–O": 2.02, "Ba–O": 2.59}, "neighbours": {"Ba1": "8 O (2 at 2.70, 4 at 2.84 and 2 at 3.39 Å) [4 more O at 3.77 Å]", "Ba2": "10 O (7 at 2.59 to 3.08 and 3 at 3.45 to 3.55 Å) [2 more O at 3.71 Å]", "Fe1": "6 O (2 at 1.99, 2 at 2.02 and 2 at 2.10 Å) [FeO₆ octahedron, angles 79 to 99°]", "Fe2 and Fe3": "4 O at 1.84 to 1.91 Å [FeO₄ tetrahedron, angles 104 to 120°]", "Sn": "6 O (2 at 2.02 and 4 at 2.08 Å) [SnO₆ octahedron, angles 82 to 98°]", "O1 and O6": "2 Fe at 1.84 to 1.85 Å (124 to 141° apart) and 2 Ba (1 at 2.70 to 2.80 and 1 at 3.39 to 3.45 Å)", "O2": "1 Sn at 2.02 Å, 2 Fe at 2.10 Å and 1 Ba at 2.59 Å", "O3": "2 Fe at 1.89 and 2.02 Å, 1 Sn at 2.08 Å and 1 Ba at 3.08 Å", "O4": "3 Fe (1 at 1.89, 1 at 1.91 and 1 at 1.99 Å)", "O5": "2 Fe at 1.87 Å (118° apart) and 2 Ba at 2.80 and 2.84 Å"}, "shortest_distances_of_other_pairs_Å": {"Fe–Sn": 3.09, "Fe–Fe": 3.09, "Ba–Fe": 3.67}, "lowest_mixture_of_other_formulas": [{"formula": "BaFe4O7", "space_group": "P6_3/m", "share_of_atoms": 0.706, "formation_energy_eV_per_atom": -1.986, "structure_is_from": "the Materials Project"}, {"formula": "Fe2O3", "space_group": "R-3c", "share_of_atoms": 0.147, "formation_energy_eV_per_atom": -1.703, "structure_is_from": "the Materials Project"}, {"formula": "BaSnO3", "space_group": "Pm-3m", "share_of_atoms": 0.147, "formation_energy_eV_per_atom": -2.552, "structure_is_from": "the Materials Project"}], "energy_above_that_mixture_meV_per_atom": 15}, "notes_on_the_results": {"notes": ["Through its 8 O, Ba1 shares faces with 2 Ba, edges with 2 Ba and 4 Fe, and corners with 2 Ba and 8 Fe. Through its 10 O, Ba2 shares a face with 1 Ba, edges with 2 Ba, 8 Fe and 1 Sn, and corners with 1 Ba, 4 Fe and 1 Sn. Through its 6 O, Fe1 shares edges with 2 Ba, 1 Fe and 2 Sn, and corners with 6 Fe (Fe–O–Fe 121 to 138°). Through its 4 O, Fe2 shares an edge with 1 Ba, and corners with 3 Ba, 5 Fe (Fe–O–Fe 109 to 141°) and 1 Sn. Through its 4 O, Fe3 shares edges with 3 Ba, and corners with 1 Ba and 5 Fe (Fe–O–Fe 109 to 141°). Through its 6 O, Sn shares edges with 2 Ba and 4 Fe, and corners with 2 Ba and 4 Fe.", "No other structure of this formula was found to lie lower.", "Occupations of the d shells' natural orbitals, out of 1 for each spin, with U = 2.5 eV on Fe: Fe1, majority 1.00 × 3, 0.99 × 2 and minority 0.26, 0.25, 0.10, 0.08 × 2; Fe2, majority 0.99 × 4, 0.98 and minority 0.23, 0.22, 0.21, 0.14, 0.12; Fe3, majority 0.99 × 5 and minority 0.23 × 2, 0.21, 0.14, 0.13."]}, "run_times": {"relaxation_and_ground_state": ["The learned potential PET-OMat, first guess at the structure, which DFT may not use (34 atoms): 20 s on 4 vCPUs (AMD EPYC).", "r²SCAN+U single point, 2 runs (34 atoms, 24 k-points, spin-polarised): 36 to 48 s each on 4 vCPUs (AMD EPYC 9R45).", "r²SCAN+U single point (34 atoms, 105 k-points, spin-polarised): 29 s on 16 vCPUs (AMD EPYC).", "r²SCAN+U relaxation (34 atoms, 24 k-points, spin-polarised, 5 steps): 5 s on one H100 GPU.", "r²SCAN+U single point (34 atoms, 24 k-points, light settings): 27 s on 4 vCPUs (AMD EPYC).", "r²SCAN+U single point, 78 runs (spin-polarised): from 10 s (34 atoms, 24 k-points, light settings) to 57 s (68 atoms, 48 k-points) on 16 vCPUs (AMD EPYC), summing to 26 min.", "r²SCAN+U relaxation, 2 runs (spin-polarised): 35 s (34 atoms, 24 k-points, 5 steps) and 49 s (68 atoms, 12 k-points, 6 steps) on 16 vCPUs (AMD EPYC).", "r²SCAN+U single point with band energies, 3 runs (68 atoms, spin-polarised): from 46 s (6 k-points, bands at 11 k-points) to 3.9 min (48 k-points, bands at 47 k-points) on 16 vCPUs (AMD EPYC), summing to 6.4 min.", "r²SCAN+U+SOC single point with band energies (68 atoms, 6 k-points, bands at 11 k-points): 2.8 min on 16 vCPUs (AMD EPYC).", "Together these used 10 vCPU-hours and 5 s of an H100."]}}